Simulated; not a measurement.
{"formula": "RbCH4", "space_group": "Pnma", "property": "plasma frequency and Fermi velocity", "method": {"name": "r²SCAN+rVV10", "program": "The DFT code and BoltzTraP2 26.3.1", "known_error": "In our tests on 28 metals, its plasma frequencies missed the measured ones by 13% in the median and were mostly too high, most of all in the magnets Fe and FeSn, at 1.7 and 2.6 times the measured."}, "notes": ["BoltzTraP2 interpolated the bands from 3280 irreducible k-points. The sums over the Fermi surface are at 300 K, without spin–orbit coupling. The plasma frequency is Drude's, unscreened. All electrons are taken to have one mean free path λ, which isn't calculated. Correlations that make electrons heavier are left out."], "caution": "The crystal's structure or ground state is in some doubt; see the notes after the results.", "structure": {"cell": {"a": 24.783, "b": 4.806, "c": 4.753}, "sites": [["Rb", "4c", 0.1725, 0.25, -0.3019], ["C", "4c", 0.0301, 0.25, 0.7162], ["H", "4c", 0.0439, 0.25, 0.4984], ["H", "4c", 0.4861, 0.25, 0.7815], ["H", "8d", 0.0448, 0.0643, 0.8235]], "relaxed_in": "r²SCAN+rVV10", "starting_structure": "a calculated one from the Alexandria database"}, "values": {"plasma_frequency_eV": 2.61, "rms_fermi_velocity_1e5_m_per_s": 6.35, "resistivity_times_mean_free_path_1e-16_ohm_m2": 46.2, "lowest_plasma_frequency_eV": 0.76, "highest_plasma_frequency_eV": 3.16, "resistivity_times_mean_free_path_along_best_axis_1e-16_ohm_m2": 31.9, "resistivity_times_mean_free_path_along_worst_axis_1e-16_ohm_m2": 452}, "ground_state": {"method": "r²SCAN+rVV10", "program": "dft", "energy_above_hull_meV_per_atom": 64, "magnetic_order": "none"}, "notes_on_the_results": {"notes": ["The plasma frequency is 3.16 eV along b, 3.15 along c and 0.76 along a, with a root mean square of 2.61. On their own k-mesh, these sums have 0.15 states per eV and atom at the Fermi level.", "The resistivity times λ is 31.9 × 10⁻¹⁶ Ω m² along c, 31.9 along b and 452 along a, with a harmonic mean of 46.2.", "The remaining notes are on the crystal's structure and ground state.", "The crystal's relaxation moved far from the starting structure."]}, "run_times": {"this_property": ["r²SCAN+rVV10 single point with band energies, 11 runs (24 atoms, 84 k-points): from 14 s (bands at 41 k-points) to 2.6 min (bands at 3,280 k-points) on 16 vCPUs (Intel Xeon), summing to 7.6 min.", "BoltzTraP2, band interpolation and Boltzmann transport, 5 runs (24 atoms, 5 bands): from 3 s (85 irreducible k-points) to 8 s (1,260 irreducible k-points) on 4 vCPUs (AMD EPYC), summing to 22 s.", "BoltzTraP2, band interpolation and Boltzmann transport (24 atoms, 5 bands, 3,280 irreducible k-points): 44 s on 32 vCPUs (AMD EPYC).", "Together these used 2.4 vCPU-hours."]}}